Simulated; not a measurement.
{"formula": "CoGaGe2", "space_group": "Cmcm", "property": "electric field gradients and quadrupole couplings", "method": {"name": "r²SCAN", "program": "dft", "known_error": "In our tests on 74 crystals, 83 quadrupole couplings of various elements lay typically 10% from the measured ones, and within 25% four times in five, though small ones can be far off."}, "notes": ["The gradients are for atoms at rest. Vzz is the tensor's principal value of largest size. A coupling is the size of eQVzz/h, for the isotope's tabulated quadrupole moment Q (Stone, IAEA, INDC(NDS)-0833, 2021).", "The remaining notes are on the crystal's structure and ground state.", "r²SCAN puts the magnetic metals Cr, Fe and Co too low in energy beside many of their compounds, so one that has been made can seem unstable, most of all where that element is among its competing phases."], "caution": "Some of these results are doubtful; see the notes after them.", "structure": {"cell": {"a": 3.685, "b": 8.49, "c": 7.601}, "sites": [["Co", "4c", 0, 0.2139, 0.25], ["Ga", "4c", 0, 0.9273, 0.25], ["Ge", "8f", 0, 0.3566, 0.5462]], "relaxed_in": "r²SCAN", "starting_structure": "a calculated one from the Alexandria database"}, "values": {"sites": {"Co": {"Vzz_1e21_V_per_m2": 0.9, "asymmetry": 0.72, "isotope": "59Co", "quadrupole_coupling_size_MHz": 9.14, "highest_NQR_line_MHz": 1.85}, "Ga": {"Vzz_1e21_V_per_m2": 11.8, "asymmetry": 0.74, "Vzz_axis": "along c", "isotope": "69Ga", "quadrupole_coupling_size_MHz": 49.0, "highest_NQR_line_MHz": 26.6}, "Ge": {"Vzz_1e21_V_per_m2": 4.5, "asymmetry": 0.01, "isotope": "73Ge", "quadrupole_coupling_size_MHz": 21.3, "highest_NQR_line_MHz": 3.55}}}, "ground_state": {"method": "r²SCAN", "program": "dft", "energy_above_hull_meV_per_atom": 167, "magnetic_order": "none"}, "notes_on_the_results": {"notes": ["By Löwdin's projections, Ga's p orbital along the axis of Vzz holds 0.45 electrons, and the two across it 0.70 each on average. These counts move charge from anions to cations, so they compare only between sites with like neighbours, and to about 0.03 electron. In our tests such counts followed large changes of a gradient, but not always those of about 10%.", "At Co and Ge, a coarser mesh of k-points may change the gradient by up to a quarter, or by 0.04 × 10²¹ V/m² where it is small."]}, "run_times": {"this_property": ["r²SCAN single point with electric field gradients, 2 runs (8 atoms): 14 s (1,680 k-points) and 23 s (3,456 k-points) on 16 vCPUs (AMD EPYC).", "r²SCAN single point (8 atoms, 800 k-points): 34 s on 4 vCPUs (AMD EPYC).", "Together these used 12 vCPU-minutes."]}}